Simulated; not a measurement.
{"formula": "Cs3(B12H12)At", "space_group": "R-3m", "property": "band gap", "method": {"name": "HSE06, without phonons or spin–orbit coupling, but for the values that name the coupling", "program": "dft", "known_error": "We have no test against measurement on compounds of At, and in our tests on ten ionic halides to which it gave 4 to 6 eV, HSE06 was 1.1 to 2.6 eV narrower than the measured band gap."}, "notes": ["The change that spin–orbit coupling makes to the gap is from HSE06 made self-consistent with it.", "The remaining notes are on the crystal's structure and ground state.", "Nearly all the compounds of At from which the hull is built are copies of like elements' compounds, so a missing competing phase is likelier than usual.", "Spin–orbit coupling, left out unless a result names it, is strong in At. In our r²SCAN tests it raised four astatides' formation energies by 0.2 eV per At atom, lowered KAtF₄'s by as much, and narrowed the astatides' gaps by up to 0.9 eV."], "structure": {"cell": {"a": 10.863, "c": 11.992}, "sites": [["Cs", "9d", 0.5, 0, 0.5], ["B", "18h", 0.0545, 0.9455, 0.3879], ["B", "18h", 0.0883, 0.9117, 0.5265], ["H", "18h", 0.0935, 0.9065, 0.3087], ["H", "18h", 0.151, 0.849, 0.5459], ["At", "3a", 0, 0, 0]], "relaxed_in": "r²SCAN", "starting_structure": "a guess, made by putting other elements into another crystal's structure, with its cell estimated from like compounds, by learned potentials and a fit to DFT's volumes"}, "values": {"band_gap_eV": 5.15, "gap_type": "direct", "valence_top_at": "Γ", "conduction_bottom_at": "Γ", "least_direct_gap_eV": 5.15, "band_gap_with_spin_orbit_eV": 4.38, "least_direct_gap_with_spin_orbit_eV": 4.38}, "ground_state": {"method": "r²SCAN", "program": "dft", "energy_above_hull_meV_per_atom": 4, "band_gap_eV": 4.66, "band_gap_with_spin_orbit_eV": 3.94, "magnetic_order": "none"}, "run_times": {"this_property": ["HSE06 single point with band energies (28 atoms, 3×3×3 k-mesh, bands at 4 k-points): 42 s on 16 vCPUs (Intel Xeon).", "HSE06 single point (28 atoms, 3×3×3 k-mesh): 17 s on 16 vCPUs (Intel Xeon).", "HSE06+SOC single point (28 atoms, 3×3×3 k-mesh): 4.5 min on 16 vCPUs (AMD EPYC).", "Together these used 87 vCPU-minutes."]}}